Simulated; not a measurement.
{"formula": "CsCo2PuCl8", "space_group": "R32", "property": "refractive index and optical absorption", "method": {"name": "r²SCAN+U+rVV10 by independent particles, moved to HSE06's gap, without excitons, local fields, phonons or spin–orbit coupling", "program": "dft", "known_error": "In our test on PbTe, whose gap spin–orbit coupling nearly closes, this method falsely made it a solar cell of 28% efficiency."}, "notes": ["Spin–orbit coupling, which is left out, splits a partly filled f shell, and may change the gap and this spectrum markedly.", "The onsets share the error of HSE06's gap. We have no test on such magnets, and in our tests on four magnetic dioxides of actinides HSE06 missed the measured gap by 0.3 eV on average.", "Coordinates of k are in the reciprocal axes of the conventional cell.", "The remaining notes are on the crystal's structure and ground state.", "A partly filled 5f shell has several states in r²SCAN, and a calculation can end in one that is up to 0.1 eV per atom above the lowest, with another gap and another ranking of the magnetic orders.", "r²SCAN puts the filled 5f levels of plutonium too high and the empty ones too low, so the real gap may be much wider than r²SCAN's, as it was by 1.5 to 2 eV in our tests of three dioxides.", "The ground state's two gaps alone don't show whether spin–orbit coupling has inverted the bands.", "With spin–orbit coupling a gap in r²SCAN+U+rVV10 is usually too narrow, unless the bands are inverted, so it needn't be nearer the real one than the gap without.", "r²SCAN+U+rVV10 can choose the wrong magnetic order, or give one to a crystal that really has none."], "caution": "Some of these results are doubtful; see the notes after them.", "values": {"refractive_index_at_long_wavelengths": 1.7, "electronic_permittivity": 2.9, "refractive_index_at_589_nm": 1.73, "refractive_index_at_589_nm_by_polarisation": {"across c": 1.71, "along c": 1.75}, "birefringence_at_long_wavelengths": 0.037, "birefringence_at_589_nm": 0.04, "abbe_number": 44, "onset_of_direct_absorption_at_1_per_μm_eV": 3.59, "onset_above_band_gap_eV": 0.25, "onset_of_direct_absorption_at_10_per_μm_eV": 5.9, "direct_absorption_at_589_nm_per_μm": 0, "efficiency_of_an_ideal_solar_cell_0.5_μm_thick_by_direct_absorption_percent": 0.2}, "structure": {"cell": {"a": 6.33, "c": 29.125}, "sites": [["Cs", "3a", 0, 0, 0], ["Co", "6c", 0, 0, 0.2549], ["Pu", "3b", 0, 0, 0.5], ["Cl", "6c", 0, 0, 0.3305], ["Cl", "18f", 0.0044, 0.3301, 0.1063]], "relaxed_in": "r²SCAN+U+rVV10 (U = 2.3 eV on Co)", "starting_structure": "a calculated one from the Alexandria database"}, "ground_state": {"method": "r²SCAN+U+rVV10", "program": "dft", "energy_above_hull_meV_per_atom": 98, "magnetic_order": "ferrimagnetic", "kind_of_order_is_decided_in_this_method": false}, "notes_on_the_results": {"notes": ["Spin–orbit coupling takes much of r²SCAN+U+rVV10's gap, so this spectrum, which lacks it, may be far from the real one.", "Every transition is moved up by 2.57 eV, which makes the least direct gap 3.36 eV, as in HSE06. That is also its band gap, to within 0.02 eV.", "The transition across r²SCAN+U+rVV10's least direct gap, at the zone-boundary point k = (0.5, 0, 0.5), is forbidden or nearly so: its Kane energy 2|p|²/m is under 0.01 eV. No transition at that point up to 3.0 eV higher has a mean Kane energy of 1 eV.", "Some polarisation reaches 1 per μm at 3.58 eV, but from 3.64 to 4.29 eV none does, and only at 4.29 eV do they all. By axis, it is first reached at 3.58 eV across c and 4.29 eV along c. In between, the strongest absorption falls back to 0.00 per μm, at 3.81 eV.", "Up to 10 eV, the mean ε₂, smoothed by 0.1 eV, has 5 peaks, of which the lowest in energy and the most prominent are 0.45 at 4.9 eV, 0.94 at 6.0 eV, 1.4 at 7.5 eV and 2.0 at 8.9 eV.", "The shift exceeds the gap that it corrects, so the strength of the absorption near the edge is uncertain. Where that absorption is strong, the index is uncertain too, even at long wavelengths. In a magnet one shift for all transitions is crude, and those within an ion's own shell, which colour many such crystals, are missing. With Pu, spin–orbit coupling could lower the edge by anything from almost nothing to about 1.2 eV, and no value from this spectrum is corrected for that. If p, d or f levels of Pu form a band edge, spin–orbit coupling mixes them, which can brighten a weak or forbidden transition, though not one that parity forbids, and can shrink the spread between polarisations. r²SCAN+U+rVV10 misplaces the f levels of Pu, so the transitions from or to them are unreliable.", "A weaker band lies below the main absorption, and the onset at 1 per μm may be either's.", "The remaining notes are on the crystal's structure and ground state.", "The crystal's relaxation moved far from the starting structure.", "The ground state's moments on plutonium are the spins alone, without the orbital moments that spin–orbit coupling brings. The real moments on plutonium, and their order, may be quite different, or they may vanish.", "The magnetic order is undecided, since the lowest states are too close to rank with confidence."]}, "run_times": {"this_property": ["HSE06 single point with band energies, 2 runs (12 atoms, 25 k-points, bands at 4 k-points, spin-polarised): 98 s to 8.9 min each on 16 vCPUs.", "PBEsol+U single point, 2 runs (12 atoms, 16 k-points, spin-polarised): 23 to 37 s each on 4 vCPUs (Intel Xeon).", "PBEsol+U search for the lowest filling of the orbitals (12 atoms, 16 k-points, spin-polarised, light settings): 3.2 min on 4 vCPUs (Intel Xeon).", "r²SCAN+U+rVV10 single point with independent-particle optics, 2 runs (12 atoms, 196 k-points, spin-polarised): 2.0 min (1 k-point for the optics, 41 empty bands) and 13 min (83 empty bands, k·p interpolation between the k-points) on 16 vCPUs (Intel Xeon).", "Together these used 7.2 vCPU-hours."]}}